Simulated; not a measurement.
{"formula": "PbPdF4", "space_group": "I4/mcm", "property": "relaxed structure and formation energy", "method": {"name": "r²SCAN", "program": "dft", "known_error": "On oxides and halides in our tests, it missed measured formation enthalpies by 0.07 eV per atom and volumes by 1% on average. Its competing phases and elements may have used any of our builds. Put on one zero, their energies agreed within 0.13 meV per atom in nine of ten, but about one magnetic run in fifty ended in another state."}, "notes": ["A learned potential took the relaxation's first steps, and DFT finished it. No distortion of lower symmetry was looked for, except any that an order of spins or orbitals brings, so the crystal may be unstable against one.", "The values with spin–orbit coupling rest on a further run, with no atom moved. All the others leave it out. In our tests on four compounds of Pb, formation energies lay 0.12 eV per atom below measured enthalpies on average without the coupling, and 0.03 below with it.", "The hull is built from a list of measured and predicted phases of these elements, in the same method. Most of those were relaxed by a learned potential and then loosely by DFT, which in a few left the potential's cell as it was.", "In our tests the cohesive energies of 22 transition metals missed by 0.4 eV per atom on average, and a compound carries its elements' errors in proportion.", "Without spin–orbit coupling, which lowers free atoms of Tl, Pb, Bi and Po, the cohesive energy is too high.", "The formation energy is relative to fcc Pb, fcc Pd (ferromagnetic in r²SCAN, unlike the real metal; the moments lower that metal by about 10 meV per Pd atom) and F₂ molecules.", "Our list of phases has no other structure of this formula, so none was compared.", "Without spin–orbit coupling, the gap in r²SCAN of a compound of Pb, Bi or Po can be far wider than the real one, as it is in PbTe and Bi₂Te₃.", "With spin–orbit coupling a gap in r²SCAN is usually too narrow, so it needn't be nearer the real one than the gap without."], "values": {"formation_energy_eV_per_atom": -1.995, "energy_above_hull_meV_per_atom": 0, "cohesive_energy_eV_per_atom": 3.73, "band_gap_eV": 1.42, "gap_is_direct": false, "least_direct_gap_eV": 1.54, "density_g_per_cm3": 6.9, "volume_Å3_per_atom": 15.63, "magnetic_order": "none", "formation_energy_with_spin_orbit_eV_per_atom": -1.932, "band_gap_with_spin_orbit_eV": 1.26, "least_direct_gap_with_spin_orbit_eV": 1.37, "dimensions_of_bonding": 3, "is_polar": false, "nearest_neighbours_Å": {"Pd–F": 1.99, "Pb–F": 2.55}, "neighbours": {"Pb": "8 F at 2.55 Å [PbF₈ square antiprism]", "Pd": "4 F at 1.99 Å [PdF₄ square]", "F": "1 Pd at 1.99 Å and 2 Pb at 2.55 Å"}, "shortest_distances_of_other_pairs_Å": {"Pb–Pd": 4.0}, "lowest_mixture_of_other_formulas": [{"formula": "Pb2PdF6", "space_group": "Cmce", "share_of_atoms": 0.75, "formation_energy_eV_per_atom": -2.185, "structure_is_from": "the Materials Project"}, {"formula": "PdF2", "space_group": "Pa-3", "share_of_atoms": 0.25, "formation_energy_eV_per_atom": -1.412, "structure_is_from": "the Materials Project"}], "energy_above_that_mixture_meV_per_atom": -3}, "measured": ["Measured: density 6.92 g/cm³ (KBrF4 type, X-ray)."], "structure": {"cell": {"a": 5.897, "c": 10.783}, "sites": [["Pb", "4a", 0, 0, 0.25], ["Pd", "4d", 0, 0.5, 0], ["F", "16l", 0.1686, 0.6686, 0.1301]], "relaxed_in": "r²SCAN", "before_relaxation": {"source": "a calculated one from the Materials Project", "space_group": "I4/mcm", "cell": {"a": 5.891, "c": 10.771}, "sites": [["Pb", "4a", 0, 0, 0.25], ["Pd", "4d", 0, 0.5, 0], ["F", "16l", 0.1687, 0.6687, 0.1305]]}}, "notes_on_the_results": {"notes": ["Through its 8 F, Pb shares edges with 4 Pb, and corners with 8 Pd. Through its 4 F, Pd shares corners with 8 Pb.", "The PdF₂ in the mixture lies 2 meV per atom below its usual form, which is in space group P4_2/mnm (COD 2310524).", "The relaxed crystal is itself among the listed phases, one from the Materials Project, and the Materials Project or the COD lists a sample in its space group.", "No moments survive from a start with parallel spins.", "The band gap is indirect, from the zone-boundary point k = (0, 0, 1) to Γ. The least direct gap lies at Γ. Here k is in the reciprocal axes of the conventional cell."]}, "run_times": {"relaxation_and_ground_state": ["r²SCAN single point, 2 runs (12 atoms): 5 s (32 k-points) and 9 s (75 k-points, spin-polarised) on 4 vCPUs (AMD EPYC).", "r²SCAN relaxation (12 atoms, 75 k-points, 6 steps): 11 s on 4 vCPUs (AMD EPYC).", "r²SCAN relaxation (12 atoms, 200 k-points, 2 steps): 6 s on 16 vCPUs (AMD EPYC).", "r²SCAN single point with band energies, 2 runs (12 atoms, 75 k-points): 7 s (bands at 6 k-points) and 19 s (bands at 38 k-points) on 4 vCPUs (AMD EPYC).", "r²SCAN+SOC single point with band energies (12 atoms, 32 k-points, bands at 9 k-points): 16 s on 4 vCPUs (AMD EPYC).", "r²SCAN+SOC single point with band energies (12 atoms, 32 k-points, with a search for the band edges over many further k-points): 9 s on 16 vCPUs (AMD EPYC).", "Together these used 8.5 vCPU-minutes."]}}